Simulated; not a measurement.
{"formula": "LaY2Se4", "space_group": "Cmcm", "property": "plasma frequency and Fermi velocity", "method": {"name": "r²SCAN+rVV10", "program": "The DFT code and BoltzTraP2 26.3.1", "known_error": "In our tests on 28 metals, its plasma frequencies missed the measured ones by 13% in the median and were mostly too high, most of all in the magnets Fe and FeSn, at 1.7 and 2.6 times the measured."}, "notes": ["BoltzTraP2 interpolated the bands from 124 irreducible k-points. The sums over the Fermi surface are at 300 K, without spin–orbit coupling. The plasma frequency is Drude's, unscreened. All electrons are taken to have one mean free path λ, which isn't calculated. Correlations that make electrons heavier are left out."], "values": {"plasma_frequency_eV": 2.29, "rms_fermi_velocity_1e5_m_per_s": 4.37, "resistivity_times_mean_free_path_1e-16_ohm_m2": 44.9, "lowest_plasma_frequency_eV": 1.45, "highest_plasma_frequency_eV": 3.21, "resistivity_times_mean_free_path_along_best_axis_1e-16_ohm_m2": 24.4, "resistivity_times_mean_free_path_along_worst_axis_1e-16_ohm_m2": 109}, "structure": {"cell": {"a": 4.065, "b": 13.415, "c": 13.788}, "sites": [["La", "4c", 0, 0.1202, 0.25], ["Y", "8f", 0, 0.3687, 0.066], ["Se", "4a", 0, 0, 0], ["Se", "4c", 0, 0.4558, 0.25], ["Se", "8f", 0, 0.2726, 0.6198]], "relaxed_in": "r²SCAN+rVV10", "starting_structure": "a calculated one from the Alexandria database"}, "ground_state": {"method": "r²SCAN+rVV10", "program": "dft", "energy_above_hull_meV_per_atom": 1, "magnetic_order": "none"}, "notes_on_the_results": {"notes": ["The plasma frequency is 3.21 eV along a, 1.82 along c and 1.45 along b, with a root mean square of 2.29. On their own k-mesh, these sums have 0.28 states per eV and atom at the Fermi level.", "The resistivity times λ is 24.4 × 10⁻¹⁶ Ω m² along a, 59.9 along c and 109 along b, with a harmonic mean of 44.9."]}, "run_times": {"this_property": ["r²SCAN+rVV10 single point with band energies, 3 runs (14 atoms, 180 k-points): from 13 s (bands at 50 k-points) to 39 s (bands at 320 k-points) on 16 vCPUs (AMD EPYC), summing to 72 s.", "BoltzTraP2, band interpolation and Boltzmann transport, 2 runs (14 atoms, 4 bands): 3 s (50 irreducible k-points) and 3 s (124 irreducible k-points) on 4 vCPUs (AMD EPYC).", "Together these used 20 vCPU-minutes."]}}